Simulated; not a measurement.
{"formula": "CoRh2TeO8", "space_group": "Cmmm", "property": "orbital make-up of the electronic states", "method": {"name": "r²SCAN+U (U = 2.3 eV on Co), with Löwdin's projections of the states", "program": "our DFT code", "known_error": "In our tests on eleven compounds of Cr to Ni, VASP's U, which acts on other orbitals than our DFT code's, gave the d states 1 to 9 points more of the valence edge, in one made the lowest empty state another band's, and moved the d states' centre up by up to 0.4 eV and the anion's p down by up to 0.6 in the five where those were compared, while another choice of orbitals often changes a share by 10 to 60% of itself."}, "notes": ["Our DFT code projects the states on free atoms' orbitals, made orthogonal by Löwdin's method, and our own script averages over energy, so counts and shares are approximate.", "A shell's centre is the mean energy of the middle 80% of its filled states, over all its element's atoms, and its marks are the means around their 10% and 90% points. Its count includes its share of the bonds, so a formally empty shell has one too.", "What a shell has below the lowest energy that is counted, as in the 2s bands of N, O and F, is left out, so its count can be short.", "Energies are from the Fermi level, and states are counted down to −12 eV, or −17 for Te 5s. A shell may have gaps between its marks, so its centre is a mean and needn't be a level. Weight in a distant band can pull a mark far out, and the centre too.", "The U lowers the filled states of the shell that it acts on and raises the empty ones, so these figures depend on its size.", "Densities of states are of both spins, and are converged to about 5%, except beside narrow peaks and in dips. Those at the Fermi level are averaged over about 0.1 eV, so beside a steep edge they take in its tail.", "The rest of the states lies in shells that aren't named, such as most elements' outer s, or in no orbital, as between the atoms. Most metals' empty p shells aren't projected on, so their neighbours' counts and shares take in part of that weight.", "These states are calculated without spin–orbit coupling, which would split Te 5p.", "The remaining notes are on the crystal's structure and ground state.", "The magnetic orders were compared without spin–orbit coupling, which is strong on Rh, and can change which is lowest.", "r²SCAN+U can choose the wrong magnetic order, or give one to a crystal that really has none."], "caution": "The crystal's structure or ground state is in some doubt; see the notes after the results.", "structure": {"cell": {"a": 6.431, "b": 6.476, "c": 6.164}, "sites": [["Co", "2a", 0, 0, 0], ["Rh", "4l", 0, 0.5, 0.245], ["Te", "2d", 0, 0, 0.5], ["O", "4g", 0.3084, 0, 0], ["O", "4h", 0.3029, 0, 0.5], ["O", "8n", 0, 0.1911, 0.2572]], "relaxed_in": "r²SCAN+U (U = 2.3 eV on Co)", "starting_structure": "a calculated one from the Alexandria database"}, "values": {"filled_shells": {"Co 3d": {"electrons_per_atom": 7.0, "centre_eV": -3.98, "lower_mark_eV": -7.0, "upper_mark_eV": -1.0}, "Rh 4d": {"electrons_per_atom": 7.0, "centre_eV": -3.15, "lower_mark_eV": -7.0, "upper_mark_eV": -0.6}, "Te 5s": {"electrons_per_atom": 0.8, "centre_eV": -11.17, "lower_mark_eV": -11.6, "upper_mark_eV": -6.0}, "Te 5p": {"electrons_per_atom": 1.3, "centre_eV": -7.07, "lower_mark_eV": -8.4, "upper_mark_eV": -3.4}, "O 2p": {"electrons_per_atom": 4.9, "centre_eV": -4.35, "lower_mark_eV": -7.4, "upper_mark_eV": -1.5}}, "states_at_the_fermi_level_per_eV_per_atom": 0.05, "mean_states_per_eV_per_atom_in_ranges_from_the_fermi_level": {"−1.5 to 0 eV": 0.6, "−0.3 to 0 eV": 0.17, "0 to 0.3 eV": 0.12, "0 to 1.5 eV": 0.15}, "shares_at_the_fermi_level_percent": {"O 2p": 43, "Rh 4d": 40, "Co 3d": 14, "the rest": 2}, "states_at_the_fermi_level_per_eV_per_atom_of_its_element": {"Co 3d": 0.087, "Rh 4d": 0.12, "Te 5s": 0.001, "Te 5p": 0.001, "O 2p": 0.033}}, "ground_state": {"method": "r²SCAN+U", "program": "our DFT code", "energy_above_hull_meV_per_atom": 55, "magnetic_order": "antiferromagnetic"}, "notes_on_the_results": {"notes": ["Within 1.5 eV of the Fermi level the density of states, per eV and atom and averaged over about 0.1 eV, is highest (0.84) at −1.00 eV. Within 1.5 eV of the Fermi level it is lowest (0.046) at +0.05 eV.", "The remaining notes are on the crystal's structure and ground state.", "The electrons with a U may settle in several states, and this is the lowest that a search found in this cell.", "The crystal comes out as a metal with its U, which suits insulators: a U favours moments, and an order of charges or orbitals that would open a gap can be missed."]}, "run_times": {"this_property": ["Our DFT code, r²SCAN+U single point with density of states (24 atoms, 192 k-points, 1,350-point k-mesh for the density of states, spin-polarised): 91 s on 16 vCPUs (AMD EPYC)."]}}